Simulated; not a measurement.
{"series": "Al(CH3CH(CH2)CH3)3* + TiI4* → Al(CH3CH(CH2)CH3)3I* + TiI3* (CH3CH(CH2)CH3 is isobutyl, C4H9), on the clean faces of conductors", "what_changes": "the face", "about": "These values are gathered from the members' own records, and the series may have further members that aren't given here. A pair of members is compared in the methods that have both. The methods disagree on it if two put it in opposite orders, each by more than any stated margin, and it's otherwise too close to tell if one is within that margin. Signs are counted likewise. A percentage is null where the mean size is within the margin. Agreement between methods doesn't show that they're right.", "quantities": [{"quantity": "the reaction's energy, in eV", "methods_and_checks": ["Plane-wave PAW DFT. rev-vdW-DF2 made the structures and vibrations, from starts that learned potentials proposed, and r²SCAN+rVV10, optB88-vdW and RPBE are single points on those structures. optB88-vdW is close kin to rev-vdW-DF2, so their agreement shows little, and RPBE has no dispersion, so it binds large fragments too weakly. A star marks what is adsorbed. Each fragment is alone in its cell on a clean face, where a film that grows is crowded and rough. Energies are electronic, with no zero-point energy unless they say so. Against 9 binding energies of H, O and small molecules on Ru, Rh and Ir, derived from measurements, the mean absolute error was 0.33 eV (29% of the mean size) in rev-vdW-DF2, 0.49 (43%) in r²SCAN+rVV10, 0.33 (29%) in optB88-vdW and 0.29 (25%) in RPBE. In rev-vdW-DF2, all of them were too strong. RPBE's error is mostly that of NH₃ and two alkanes, which it binds too weakly or not at all. In rev-vdW-DF2, 7 differences between them of over 0.2 eV (0.61 on average) were 25% off, and 100% had the right sign. So rev-vdW-DF2 missed our pass mark (0.2 eV and 25%, with differences under 50% off and 85% right in sign). Trends between faces are barely tested. No measured case had a halogen, a precursor or a large ligand, or was on Mo or a compound. In all 26 whole reactions that were checked against tabulated enthalpies (of metal halides, carbonyls and RuO₄), all four methods put the way from the gaseous precursor to the film too far uphill, by a mean 1.6 to 1.9 eV a molecule (47% to 57% of the mean size). Their spread doesn't show this error, and how it's shared among the steps is unknown."], "members": [{"member": "Al₃Ti(110)", "note": "TiI4* has a moment in r²SCAN+rVV10 that differs from rev-vdW-DF2's by over 2 μB, so that energy may include the slab's own magnetism.", "rev-vdW-DF2": 0.02, "r²SCAN+rVV10": 0.13, "optB88-vdW": -0.07, "RPBE": -0.41}, {"member": "γ-TiAl(110)", "note": "TiI4* is taken as it lands from the gas, with no full bond from its Ti to the slab. A form with one may be much lower, and may be the one in which it lands on another face. TiI4* has a moment, but r²SCAN+rVV10 would make the whole slab a magnet. So that method ran without spin, and its energy includes rev-vdW-DF2's change with spin, of -0.06 eV. TiI4* has a moment in RPBE that differs from rev-vdW-DF2's by over 2 μB, so that energy may include the slab's own magnetism. ", "rev-vdW-DF2": -1.48, "r²SCAN+rVV10": -1.5, "optB88-vdW": -1.47, "RPBE": -1.39}], "agreement": {"margin": 0.05, "all methods but RPBE": {"on_each_member's_sign": {"agree": 1, "disagree": 1}, "on_each_pair's_order": {"agree": 1, "disagree": 0}}, "all methods": {"on_each_member's_sign": {"agree": 1, "disagree": 1}, "on_each_pair's_order": {"agree": 1, "disagree": 0}}, "r²SCAN+rVV10 against rev-vdW-DF2": {"on_each_member's_sign": {"agree": 1, "disagree": 0, "too_close_to_tell": 1}, "on_each_pair's_order": {"agree": 1, "disagree": 0}, "mean_difference": 0.045, "mean_absolute_difference_as_percent_of_the_mean_size": 8.7, "mean_absolute_difference_in_changes_between_members_as_percent_of_their_mean_size": 8.7}, "optB88-vdW against rev-vdW-DF2": {"on_each_member's_sign": {"agree": 1, "disagree": 0, "too_close_to_tell": 1}, "on_each_pair's_order": {"agree": 1, "disagree": 0}, "mean_difference": -0.04, "mean_absolute_difference_as_percent_of_the_mean_size": 6.7, "mean_absolute_difference_in_changes_between_members_as_percent_of_their_mean_size": 6.7}, "RPBE against rev-vdW-DF2": {"on_each_member's_sign": {"agree": 1, "disagree": 0, "too_close_to_tell": 1}, "on_each_pair's_order": {"agree": 1, "disagree": 0}, "mean_difference": -0.17, "mean_absolute_difference_as_percent_of_the_mean_size": 34.7, "mean_absolute_difference_in_changes_between_members_as_percent_of_their_mean_size": 34.7}}}, {"quantity": "the barrier, as the rise from the reactants to the highest of them, the top and the products, in eV", "methods_and_checks": ["Plane-wave PAW DFT. rev-vdW-DF2 made the structures and vibrations, from starts that learned potentials proposed, and r²SCAN+rVV10, optB88-vdW and RPBE are single points on those structures. optB88-vdW is close kin to rev-vdW-DF2, so their agreement shows little, and RPBE has no dispersion, so it binds large fragments too weakly. A star marks what is adsorbed. Each fragment is alone in its cell on a clean face, where a film that grows is crowded and rough. Energies are electronic, with no zero-point energy unless they say so. Against 15 barriers of small molecules on Ru, Rh, Ir and NiAl, derived from measurements (three are those of functionals that match molecular beams, one of them RPBE), the mean absolute error was 0.41 eV (46% of the mean size) in rev-vdW-DF2, 0.50 (55%) in r²SCAN+rVV10, 0.35 (39%) in optB88-vdW and 0.16 (18%) in RPBE. On average rev-vdW-DF2 put the 7 from the gas 0.56 eV (77%) too low, the 5 splittings on the surface 0.29 eV (31%) too low and the 3 recombinations 0.28 eV (22%) too high. In rev-vdW-DF2, 29 differences between them of over 0.2 eV (0.87 on average) were 58% off, and 86% had the right sign. So rev-vdW-DF2 missed our pass mark (0.2 eV and 25%, with differences under 50% off and 85% right in sign). RPBE met it. Trends between faces are barely tested. No measured case had a halogen, a precursor or a large ligand, or was on Mo or a silicide. In all 26 whole reactions that were checked against tabulated enthalpies (of metal halides, carbonyls and RuO₄), all four methods put the way from the gaseous precursor to the film too far uphill, by a mean 1.6 to 1.9 eV a molecule (47% to 57% of the mean size). Their spread doesn't show this error, and how it's shared among the steps is unknown."], "members": [{"member": "Al₃Ti(110)", "note": "TiI4* has a moment in r²SCAN+rVV10 that differs from rev-vdW-DF2's by over 2 μB, so that energy may include the slab's own magnetism. The top has a moment in r²SCAN+rVV10 that differs from rev-vdW-DF2's by over 2 μB, so that energy may include the slab's own magnetism.", "rev-vdW-DF2": 0.26, "r²SCAN+rVV10": 0.29, "optB88-vdW": 0.09, "RPBE": 0.08}, {"member": "γ-TiAl(110)", "note": "On the lowest proposed path DFT couldn't converge this step's saddle, so the barrier is only an estimate, which may be too high or too low. TiI4* is taken as it lands from the gas, with no full bond from its Ti to the slab. A form with one may be much lower, and may be the one in which it lands on another face. TiI4* has a moment, but r²SCAN+rVV10 would make the whole slab a magnet. So that method ran without spin, and its energy includes rev-vdW-DF2's change with spin, of -0.06 eV. TiI4* has a moment in RPBE that differs from rev-vdW-DF2's by over 2 μB, so that energy may include the slab's own magnetism. The top has a moment, but r²SCAN+rVV10 would make the whole slab a magnet. So that method ran without spin, and its energy includes rev-vdW-DF2's change with spin, of -0.01 eV. The top has a moment in RPBE that differs from rev-vdW-DF2's by over 2 μB, so that energy may include the slab's own magnetism. The top had the program's warning on its electronic state: unconfirmed state. The minimum just before the top, with the reactants side by side, lies 1.70 eV below them apart, so the barrier from there is that much higher.", "rev-vdW-DF2": 0.0, "r²SCAN+rVV10": 0.0, "optB88-vdW": 0.0, "RPBE": 0.0}], "agreement": {"margin": 0.05, "all methods but RPBE": {"on_each_member's_sign": {"agree": 1, "disagree": 0, "too_close_to_tell": 1}, "on_each_pair's_order": {"agree": 1, "disagree": 0}}, "all methods": {"on_each_member's_sign": {"agree": 1, "disagree": 0, "too_close_to_tell": 1}, "on_each_pair's_order": {"agree": 1, "disagree": 0}}, "r²SCAN+rVV10 against rev-vdW-DF2": {"on_each_member's_sign": {"agree": 1, "disagree": 0, "too_close_to_tell": 1}, "on_each_pair's_order": {"agree": 1, "disagree": 0}, "mean_difference": 0.015, "mean_absolute_difference_as_percent_of_the_mean_size": 11.5, "mean_absolute_difference_in_changes_between_members_as_percent_of_their_mean_size": 11.5}, "optB88-vdW against rev-vdW-DF2": {"on_each_member's_sign": {"agree": 1, "disagree": 0, "too_close_to_tell": 1}, "on_each_pair's_order": {"agree": 1, "disagree": 0}, "mean_difference": -0.085, "mean_absolute_difference_as_percent_of_the_mean_size": 65.4, "mean_absolute_difference_in_changes_between_members_as_percent_of_their_mean_size": 65.4}, "RPBE against rev-vdW-DF2": {"on_each_member's_sign": {"agree": 1, "disagree": 0, "too_close_to_tell": 1}, "on_each_pair's_order": {"agree": 1, "disagree": 0}, "mean_difference": -0.09, "mean_absolute_difference_as_percent_of_the_mean_size": 69.2, "mean_absolute_difference_in_changes_between_members_as_percent_of_their_mean_size": 69.2}}}]}